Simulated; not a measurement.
{"formula": "ScCoRh2Ga4", "space_group": "R-3m", "property": "magnetic ground state among collinear orders", "method": {"name": "r²SCAN", "program": "dft", "known_error": "On metals of V to Ni other than oxides and halides in our tests, it told rightly whether a magnet has a net moment or is an antiferromagnet in 82 of 96, made strong magnets' net moments 14% too large on average, and gave moments to 13 of 22 that have no magnetic order. Its competing phases and elements may have used any of our builds. Put on one zero, their energies agreed within 0.13 meV per atom in nine of ten, but about one magnetic run in fifty ended in another state."}, "notes": ["The moments are spins alone, and a site's is that within a sphere whose radius is about 0.4 of its atom's shortest bond.", "r²SCAN puts the magnetic metals Cr, Fe and Co too low in energy beside many of their compounds, so one that has been made can seem unstable, most of all where that element is among its competing phases.", "Plain r²SCAN's moments in the antiferromagnetic metals that we tested were about right where the measured ones are large, but 1 to 2 μB too high where those are about 2 μB or less. Plain r²SCAN also gives moments, small or large, to many metals that have no magnetic order."], "caution": "Some of these results are doubtful; see the notes after them.", "values": {"magnetic_order": "antiferromagnetic", "kind_of_order_is_decided_in_this_method": true, "net_moment_μB_per_formula_unit": 0.0, "site_moments_μB": {"Sc": [0.08, -0.08], "Co": [1.08, -1.08]}, "list_of_orders": [{"order": "the ground state's order (spins opposed in 2/3 of the Co–Co pairs at 4.13 Å and 2/3 at 8.38 Å)", "energy_meV_per_magnetic_atom": -43}, {"order": "spins opposed in 2/3 of the Co–Co pairs at 4.13 Å and 1/3 at 8.38 Å", "energy_meV_per_magnetic_atom": -27}, {"order": "parallel spins (0.2 μB on Co)", "energy_meV_per_magnetic_atom": 0}, {"order": "spins opposed in none of the Co–Co pairs at 4.13 Å and all at 8.38 Å (0.4 μB on Co)", "energy_meV_per_magnetic_atom": 0.9}]}, "structure": {"cell": {"a": 4.135, "c": 24.142}, "sites": [["Sc", "3a", 0, 0, 0], ["Co", "3b", 0, 0, 0.5], ["Rh", "6c", 0, 0, 0.2396], ["Ga", "6c", 0, 0, 0.1326], ["Ga", "6c", 0, 0, 0.3956]], "relaxed_in": "r²SCAN", "starting_structure": "a calculated one from the Alexandria database"}, "ground_state": {"method": "r²SCAN", "program": "dft", "energy_above_hull_meV_per_atom": 100}, "notes_on_the_results": {"notes": ["By their coarse meshes of k-points, the list's energies can be several meV off.", "Spins are opposed in 2/3 of the Co–Co pairs at 4.14 Å. The spins form alternating (012) layers, 3.4 Å apart.", "This is the lowest state found from six collinear starts. The list's distances and energies, per Co, are from rougher runs with fewer k-points, on the structure relaxed from parallel spins. With the two compared states relaxed and with the full k-points, this state lies 50 meV per Co below parallel spins. The list leaves out the state without moments, which lies at +4.4.", "This order opposes as many of the nearest spins as it can, but they form triangles, whose three spins can't all be opposed. So a non-collinear order, which this search leaves out, may be lower.", "In its magnetic order, a distortion strains the crystal by up to 0.2%, which is averaged out in the structure that is given."]}}